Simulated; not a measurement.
{"formula": "LaIn3", "space_group": "Pm-3m", "property": "formation and cohesive energy", "units": {"formation energy": "eV per atom", "cohesive energy": "eV per atom"}, "notes": ["These energies are for 0 K, without zero-point motion, and without spin–orbit coupling unless their method names it.", "The starting structure is a calculated one from the Materials Project, with 4 atoms in the primitive cell.", "A method without structure_from relaxed the crystal itself. Its time sums all of its runs on this crystal, with any search of magnetic orders. A method with structure_from starts from that ground state, whose runs its time leaves out, and so does one with relaxed_again_from, which then relaxes the crystal by its own method. Runs on elements and free atoms, which many crystals share, are mostly left out too. Machines differ, so like runs' times can differ severalfold. K-points are counted before symmetry."], "calculated": {"the local density approximation": [{"method": "LDA", "program": "our DFT code", "notes": ["Its PAW files were made for PBE, and in tests two programs' LDA formation energies typically differed by 0.01 eV per atom, and by 0.02 in oxides."], "values": {"formation energy": -0.533}, "vCPU_hours": 0.062, "longest_run": "Our DFT code, LDA single point (8 atoms, 216 k-points, spin-polarised, light settings): 8 s on 4 vCPUs (Intel Xeon)"}], "GGAs": [{"method": "AM05", "program": "VASP 6.6.1", "values": {"formation energy": -0.518}}, {"method": "BLYP", "program": "our DFT code", "values": {"formation energy": -0.431}, "vCPU_hours": 0.057, "longest_run": "Our DFT code, BLYP relaxation (4 atoms, 2,048 k-points, 2 steps): 10 s on 4 vCPUs (Intel Xeon)"}, {"method": "PBE", "program": "our DFT code", "values": {"formation energy": -0.487}, "vCPU_hours": 0.078, "longest_run": "Our DFT code, PBE single point (8 atoms, 216 k-points, spin-polarised, light settings): 11 s on 4 vCPUs (Intel Xeon)"}, {"method": "PBEsol", "program": "our DFT code", "values": {"formation energy": -0.519}, "vCPU_hours": 0.063, "longest_run": "Our DFT code, PBEsol relaxation (4 atoms, 500 k-points, 4 steps): 8 s on 4 vCPUs (AMD EPYC)"}, {"method": "revPBE", "program": "our DFT code", "values": {"formation energy": -0.471}, "vCPU_hours": 0.062, "longest_run": "Our DFT code, revPBE single point (8 atoms, 216 k-points, spin-polarised, light settings): 9 s on 4 vCPUs (Intel Xeon)"}, {"method": "RPBE", "program": "our DFT code", "values": {"formation energy": -0.465}, "vCPU_hours": 0.072, "longest_run": "Our DFT code, RPBE relaxation (4 atoms, 500 k-points, 5 steps): 8 s on 4 vCPUs (Intel Xeon)"}], "GGAs with dispersion forces": [{"method": "BEEF-vdW", "program": "VASP 6.6.1", "values": {"formation energy": -0.467}}, {"method": "optB86b-vdW", "program": "VASP 6.6.1", "values": {"formation energy": -0.51}}, {"method": "optB88-vdW", "program": "VASP 6.6.1", "values": {"formation energy": -0.494}}, {"method": "PBE+D3", "program": "our DFT code", "values": {"formation energy": -0.515}, "vCPU_hours": 0.073, "longest_run": "Our DFT code, PBE+D3 relaxation (4 atoms, 2,048 k-points, 4 steps): 11 s on 4 vCPUs (Intel Xeon)"}, {"method": "rev-vdW-DF2", "program": "VASP 6.6.1", "values": {"formation energy": -0.505}}, {"method": "revPBE+D3", "program": "our DFT code", "values": {"formation energy": -0.523}, "vCPU_hours": 0.079, "longest_run": "Our DFT code, revPBE+D3 single point (8 atoms, 216 k-points, spin-polarised, light settings): 10 s on 4 vCPUs (Intel Xeon)"}, {"method": "rVV10", "program": "VASP 6.6.1", "values": {"formation energy": -0.468}}, {"method": "vdW-DF-cx", "program": "VASP 6.6.1", "values": {"formation energy": -0.519}}, {"method": "vdW-DF2", "program": "VASP 6.6.1", "values": {"formation energy": -0.393}}, {"method": "vdW-DF3-opt2", "program": "VASP 6.6.1", "values": {"formation energy": -0.508}}], "meta-GGAs": [{"method": "LAK", "program": "VASP 6.6.1", "values": {"formation energy": -0.559}, "notes_on_the_results": {"notes": ["Its formation energy is from double hcp La (space group P6_3/mmc, antiferromagnetic in LAK, unlike the real metal) and tetragonal In (space group I4/mmm)."]}}, {"method": "MS2", "program": "VASP 6.6.1", "values": {"formation energy": -0.537}}, {"method": "revTPSS", "program": "VASP 6.6.1", "notes": ["In our tests this functional took one or more elements, which it isn't run on, to energies that seem too low by over 0.1 eV per atom. A compound could do the same."], "values": {"formation energy": -0.537}}, {"method": "r²SCAN", "program": "our DFT code", "values": {"formation energy": -0.589, "cohesive energy": 3.37}, "vCPU_hours": 0.082, "longest_run": "Our DFT code, r²SCAN relaxation (4 atoms, 2,048 k-points, 4 steps): 14 s on 4 vCPUs (Intel Xeon)"}, {"method": "r²SCAN", "program": "VASP 6.6.1", "values": {"formation energy": -0.591, "cohesive energy": 3.37}}, {"method": "r²SCAN+D3", "program": "our DFT code", "values": {"formation energy": -0.6}, "vCPU_hours": 0.08, "longest_run": "Our DFT code, r²SCAN+D3 relaxation (4 atoms, 2,048 k-points, 4 steps): 15 s on 4 vCPUs (Intel Xeon)"}, {"method": "r²SCAN+D4", "program": "our DFT code", "values": {"formation energy": -0.595}, "vCPU_hours": 0.084, "longest_run": "Our DFT code, r²SCAN+D4 relaxation (4 atoms, 2,048 k-points, 4 steps): 15 s on 4 vCPUs (Intel Xeon)"}, {"method": "r²SCAN+rVV10", "program": "our DFT code", "values": {"formation energy": -0.599, "cohesive energy": 3.64}, "vCPU_hours": 0.09, "longest_run": "Our DFT code, r²SCAN+rVV10 single point (8 atoms, 216 k-points, spin-polarised, light settings): 9 s on 4 vCPUs (Intel Xeon)"}, {"method": "SCAN", "program": "VASP 6.6.1", "values": {"formation energy": -0.633}}], "hybrid functionals": [{"method": "B3LYP", "program": "our DFT code", "values": {"formation energy": -0.528}, "vCPU_hours": 0.49, "longest_run": "Our DFT code, B3LYP relaxation (4 atoms, 256 k-points, 5 steps): 91 s on 16 vCPUs (Intel Xeon)"}, {"method": "HSE06", "program": "our DFT code", "values": {"formation energy": -0.58}, "vCPU_hours": 0.19, "longest_run": "Our DFT code, HSE06 relaxation (4 atoms, 256 k-points, 2 steps): 25 s on 16 vCPUs (AMD EPYC)"}, {"method": "HSE06+D3", "program": "our DFT code", "values": {"formation energy": -0.631}, "vCPU_hours": 0.45, "longest_run": "Our DFT code, HSE06+D3 relaxation (4 atoms, 256 k-points, 5 steps): 80 s on 16 vCPUs (AMD EPYC)"}, {"method": "HSEsol", "program": "our DFT code", "values": {"formation energy": -0.606}, "vCPU_hours": 0.38, "longest_run": "Our DFT code, HSEsol relaxation (4 atoms, 256 k-points, 4 steps): 68 s on 16 vCPUs (Intel Xeon)"}, {"method": "PBE0", "program": "our DFT code", "values": {"formation energy": -0.601}, "vCPU_hours": 0.25, "longest_run": "Our DFT code, PBE0 relaxation (4 atoms, 256 k-points, 3 steps): 37 s on 16 vCPUs (AMD EPYC)"}, {"method": "r²SCAN0", "program": "our DFT code", "values": {"formation energy": -0.672}, "vCPU_hours": 0.42, "longest_run": "Our DFT code, r²SCAN0 relaxation (4 atoms, 256 k-points, 4 steps): 76 s on 16 vCPUs (Intel Xeon)"}, {"method": "r²SCANh", "program": "our DFT code", "values": {"formation energy": -0.624}, "vCPU_hours": 0.24, "longest_run": "Our DFT code, r²SCANh relaxation (4 atoms, 256 k-points, 3 steps): 34 s on 16 vCPUs (AMD EPYC)"}]}, "without_a_value": [{"methods": ["OFR2 in VASP"], "why": "Our set-up doesn't run it."}], "notes_on_the_results": {"notes_on_several_methods": [{"methods": ["PBE+D3", "revPBE+D3", "rVV10", "r²SCAN+D3", "r²SCAN+D4", "HSE06+D3"], "note": "Its formation energy is from double hcp La (space group P6_3/mmc) and fcc In (space group Fm-3m, not its usual form)."}]}}